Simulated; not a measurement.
{"formula": "K2PdSe2", "space_group": "Immm", "property": "lattice thermal conductivity", "of": {"temperature_K": 600}, "method": {"name": "the phonons' Boltzmann equation with three-phonon, four-phonon and isotope scattering, and wave-like tunnelling between branches, on forces from r²SCAN+rVV10", "program": "The DFT code, phono3py 4.13 and FourPhonon 1.3, with our own scripts for the force constants", "known_error": "In our tests near 300 K, some in PBEsol, crystals that were too anharmonic for this method or had imaginary modes came out at 0.3 to 4 times the measured value."}, "notes": ["The crystal is taken as perfectly ordered, and any mixing of its elements on one kind of site, as in a solid solution, would usually lower the conductivity, and greatly if their masses differ widely.", "Wavevectors q are in the reciprocal axes of the conventional cell."], "caution": "Some of these results are doubtful; see the notes after them.", "structure": {"cell": {"a": 3.752, "b": 7.364, "c": 9.572}, "sites": [["K", "4i", 0, 0, 0.3033], ["Pd", "2b", 0, 0.5, 0.5], ["Se", "4g", 0, 0.2227, 0]], "relaxed_in": "r²SCAN+rVV10", "starting_structure": "a calculated one from the Materials Project"}, "values": {"conductivity_W_per_m_K": null}, "ground_state": {"method": "r²SCAN+rVV10", "program": "dft", "energy_above_hull_meV_per_atom": 0, "magnetic_order": "none"}, "notes_on_the_results": {"notes": ["The conductivity isn't settled, since in displacements as large as thermal motion's at 600 K the cubic forces are 31.5% of the harmonic ones, and we trust force constants of the lattice at rest only up to 30%. Its phonons' widths are on average 5.1% of their frequencies. The fitted force constants give no imaginary phonon.", "The solution itself came to 1.36 W/(m K), as a mean over directions. That and the figures below may be far off, and count as no values. In our tests, crystals that were too anharmonic mostly came out at 0.4 to 0.9 times their measured conductivities, but CuI at 4 times. The force constants were fitted to the forces in 138 randomly displaced supercells, with Born charges found by perturbation theory with r²SCAN.", "By direction, the solution came to 2.39 W/(m K) along a, 0.86 along b and 0.82 along c.", "The heat capacity is 1.55 MJ/(m³ K). In displacements as large as classical thermal motion's, the cubic forces are 31% of the harmonic ones. The strongest bonds set that figure, which says little of a loosely held atom. Over all the modes, most of which carry little heat, the phonons' widths are on average 5.1% of their frequencies. Four-phonon collisions make 19% of the scattering of those that carry the heat.", "Half of the heat is carried by phonons below 48 cm⁻¹, and nine tenths below 110, in a spectrum that reaches 247 and whose widest gap runs from 202 to 219. Half is carried by free paths of over 8.6 nm, in modes that hold 1.8% of the heat capacity. Half is carried by phonons that are faster than 2.1 km/s, and half by those that live longer than 3.7 ps. These medians follow whichever modes still carry the heat, so more scattering can raise them. Those figures are of the mean over directions. In the worst one, half of the heat is carried by modes that hold 0.38% of the heat capacity, and the carriers' velocities have a median component that way of 1.5 km/s, and their lifetimes a median of 6.3 ps. In the best, those are 1.5%, 2.1 km/s and 3.1 ps.", "By frequency, in steps of 20 cm⁻¹ from zero, the shares of the heat are 14, 27, 22, 15, 8, 8 and 3%, with 3% above 140. By branch, counted from the lowest at each wavevector, the first 6 carry 20, 29, 29, 5, 3 and 4%, and the other 9 together 10%.", "These are the 8 modes with the largest shares of the heat on this mesh of 2,926 wavevectors, each with its number of equivalent wavevectors, its frequency, speed and lifetime, and their joint share: branch 3 at q = (1/19, 0, 0), ×2, 22 cm⁻¹, 4.7 km/s, 46 ps, 3.3%; branch 3 at q = (1/19, 0, 1/7), ×4, 24 cm⁻¹, 4.0 km/s, 23 ps, 2.1%; branch 3 at q = (0, 1/11, 0), ×2, 15 cm⁻¹, 3.5 km/s, 49 ps, 1.6%; branch 2 at q = (0, 1/11, 1/7), ×4, 14 cm⁻¹, 2.1 km/s, 68 ps, 1.6%; branch 3 at q = (0, 0, 1/7), ×2, 18 cm⁻¹, 3.5 km/s, 33 ps, 1.4%; branch 2 at q = (1/19, 0, 1/7), ×4, 17 cm⁻¹, 2.6 km/s, 32 ps, 1.3%; branch 2 at q = (1/19, 1/11, 0), ×4, 14 cm⁻¹, 2.2 km/s, 46 ps, 1.2%; branch 2 at q = (1/19, 0, 2/7), ×4, 24 cm⁻¹, 3.4 km/s, 24 ps, 1.2%. The modes nearest Γ also stand for the longer waves that the mesh misses, so their shares, and those of the lowest frequencies, depend on the mesh. The four-phonon rates are sampled at random, so the lifetime and share of a mode that is scattered mostly that way can be far off.", "It would be 25% higher without four-phonon scattering, 1% higher with one isotope of each element, and 1% lower by relaxation times, which treat every collision as resisting the flow. Tunnelling between modes gives 9% of it, or 0.12 W/(m K), which is left out of the shares of the heat above. Our own correction for the longest sound waves, which phono3py's mesh samples poorly, gives 7% of the conductivity. In grains of 100 nm, whose walls scatter every phonon, it is 1.13 W/(m K), or 83% as much. That includes 0.12 W/(m K) of tunnelling, which was calculated again with the walls' scattering added to the modes' widths. Of the heat in those grains, tunnelling aside, half is carried below 55 cm⁻¹ and nine tenths below 115, and the lowest three branches carry 73%. With tunnelling, the conductivity within such a grain is 2.03 W/(m K) along a, 0.72 along b and 0.65 along c. Tunnelling isn't calculated again for the mean values without four-phonon scattering and with one isotope of each element, but is held at 0.12 W/(m K).", "By the fitted force constants, the lowest optical mode at Γ is 66 cm⁻¹, with 79% of its kinetic energy on Se and 21% on K; and the lowest mode of the waves that double the cell, at the zone-boundary point q = (0, 0, 1), is 32 cm⁻¹, moving the atoms mostly along a, with 53% of its kinetic energy on Se, 33% on Pd and 15% on K. Under 40 cm⁻¹ the fit can be off by tens of cm⁻¹, and can hide a weak instability. A mode can be low because its atoms are heavy, so these shares needn't show which atom is held most loosely.", "At 600 K its phonons are strongly damped. Heat then also shifts their frequencies, which is left out, and can change the value by a third or more.", "A separate calculation of its harmonic spectrum, by frozen waves, found no imaginary mode at its own wavevectors.", "The remaining notes are on the crystal's structure and ground state.", "Learned potentials relaxed some other structures of this formula and put them higher, and DFT didn't calculate them, so one may still be lower.", "At its size, the gap in r²SCAN+rVV10 is typically 20 to 40% too narrow, by our tests, and can be under half the real one."]}, "run_times": {"this_property": ["Drawing of randomly displaced supercells: 2 s on 4 vCPUs (AMD EPYC).", "r²SCAN+rVV10 single point, 80 runs: from 8 s (30 atoms, 2×2×2 k-mesh) to 21 s (30 atoms, 3×3×3 k-mesh) on 16 vCPUs (AMD EPYC), summing to 15 min.", "r²SCAN+rVV10 single point, 62 runs: from 13 s (20 atoms, 12 k-points) to 28 s (30 atoms, 6 k-points) on 4 vCPUs (AMD EPYC), summing to 22 min.", "r²SCAN DFPT permittivity and Born charges with their ground state (5 atoms, 135 k-points, further k-points of its own for the field's response): 55 s on 4 vCPUs (AMD EPYC).", "phono3py and FourPhonon, phonon Boltzmann transport with three-phonon scattering and randomly sampled four-phonon processes, after a fit of force constants to given forces (5 atoms, 2,926 three-phonon q-points): 5.8 min on 16 vCPUs (AMD EPYC).", "Together these used 7.1 vCPU-hours."]}}